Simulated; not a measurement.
{"formula": "La14InSn", "space_group": "P4/mmm", "property": "relaxed structure and formation energy", "method": {"name": "r²SCAN", "program": "dft", "known_error": "On alloys and other crystals with few anions or none in our tests, it missed measured formation enthalpies by 0.05 eV per atom and volumes by 1.5% on average. Its competing phases and elements may have used any of our builds. Put on one zero, their energies agreed within 0.13 meV per atom in nine of ten, but about one magnetic run in fifty ended in another state."}, "notes": ["A learned potential took the relaxation's first steps, and DFT finished it. No distortion of lower symmetry was looked for, except any that an order of spins or orbitals brings, so the crystal may be unstable against one.", "The values with spin–orbit coupling rest on a further run, with no atom moved and the spins started along c. All the others leave it out.", "The hull is built from a list of measured and predicted phases of these elements, in the same method. Most of those were relaxed by a learned potential and then loosely by DFT, which in a few left the potential's cell as it was.", "The states at the Fermi level are averaged over about 0.1 eV.", "A label such as La1 counts that element's sites, in the structure's order.", "The formation energy is relative to double hcp La, tetragonal In and grey Sn.", "Our list of phases has no other structure of this formula, so none was compared.", "r²SCAN puts grey tin, the reference for Sn, about 0.1 eV per atom too far below white tin, the metal (against the real difference in Mehl et al., arXiv:2010.07168). So a metal's formation energy can be about 0.1 eV too high for each Sn atom, as our fit to measured intermetallics also finds, with a wide scatter. That changes its energy above the hull only where elemental Sn is a competing phase."], "caution": "Some of these results are doubtful; see the notes after them.", "values": {"formation_energy_eV_per_atom": -0.22, "energy_above_hull_meV_per_atom": 16, "cohesive_energy_eV_per_atom": 4.01, "band_gap_eV": 0.0, "states_at_fermi_level_per_eV_per_atom": 1.05, "unenhanced_sommerfeld_coefficient_mJ_per_K2_per_mol_of_atoms": 2.48, "density_g_per_cm3": 6.46, "volume_Å3_per_atom": 35.0, "magnetic_order": "antiferromagnetic", "kind_of_order_is_decided_in_this_method": true, "net_moment_μB_per_formula_unit": 0.0, "formation_energy_with_spin_orbit_eV_per_atom": -0.22, "band_gap_with_spin_orbit_eV": 0.0, "states_at_fermi_level_with_spin_orbit_per_eV_per_atom": 1.05, "dimensions_of_bonding": 3, "is_polar": false, "nearest_neighbours_Å": {"La–La": 3.61, "La–Sn": 3.61, "La–In": 3.62}, "neighbours": {"La1, La2 and La4": "12 La at 3.66 to 3.75 Å [cuboctahedron]", "La3": "8 La at 3.61 Å, 2 In at 3.66 Å and 2 Sn at 3.66 Å [cuboctahedron]", "La5": "1 Sn at 3.61 Å, 10 La at 3.61 to 3.75 Å and 1 In at 3.62 Å", "In": "12 La (8 at 3.62 and 4 at 3.66 Å) [cuboctahedron]", "Sn": "12 La (8 at 3.61 and 4 at 3.66 Å) [cuboctahedron]"}, "energy_above_that_mixture_meV_per_atom": 16}, "structure": {"cell": {"a": 7.315, "c": 10.466}, "sites": [["La", "1a", 0, 0, 0], ["La", "1c", 0.5, 0.5, 0], ["La", "2e", 0, 0.5, 0.5], ["La", "2f", 0, 0.5, 0], ["La", "8r", 0.2508, 0.2508, 0.2591], ["In", "1b", 0, 0, 0.5], ["Sn", "1d", 0.5, 0.5, 0.5]], "relaxed_in": "r²SCAN", "before_relaxation": {"source": "a calculated one from the Alexandria database", "space_group": "P4/mmm", "cell": {"a": 7.241, "c": 10.471}, "sites": [["La", "1a", 0, 0, 0], ["La", "1c", 0.5, 0.5, 0], ["La", "2e", 0, 0.5, 0.5], ["La", "2f", 0, 0.5, 0], ["La", "8r", 0.2513, 0.2513, 0.2592], ["In", "1b", 0, 0, 0.5], ["Sn", "1d", 0.5, 0.5, 0.5]]}}, "notes_on_the_results": {"notes": ["Only some starts reach its moments, and DFT often gives such a metal moments that the real one lacks, so this one's may not be real."]}, "run_times": {"relaxation_and_ground_state": ["The learned potential PET-MAD, first guess at the structure, which DFT may not use (16 atoms): 12 s on 4 vCPUs (AMD EPYC).", "r²SCAN single point, 17 runs (16 atoms): from 19 s (64 k-points, light settings) to 2.2 min (64 k-points, spin-polarised, light settings) on 4 vCPUs (AMD EPYC), summing to 21 min.", "r²SCAN single point, 61 runs: from 25 s (16 atoms, 392 k-points) to 5.0 min (16 atoms, 64 k-points, spin-polarised, light settings) on 16 vCPUs (AMD EPYC), summing to 1.7 h.", "r²SCAN relaxation, 9 runs: from 24 s (16 atoms, 72 k-points, 6 steps) to 9.6 min (16 atoms, 392 k-points, spin-polarised, 4 steps) on 16 vCPUs (AMD EPYC), summing to 23 min.", "r²SCAN single point with band energies (32 atoms, 196 k-points, bands at 42 k-points, spin-polarised): 3.6 min on 16 vCPUs (AMD EPYC).", "r²SCAN single point with density of states (32 atoms, 16 k-points, 128-point k-mesh for the density of states, spin-polarised): 77 s on 16 vCPUs (AMD EPYC).", "r²SCAN+SOC single point with density of states (32 atoms, 16 k-points, 128-point k-mesh for the density of states): 8.0 min on 16 vCPUs (AMD EPYC).", "Together these used 38 vCPU-hours."]}}